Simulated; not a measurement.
{"material": "amorphous Si₀.₇Al₀.₃O₁.₅₉N₀.₁₈ on monolayer MoS₂", "family": "amorphous insulators on monolayer channels", "design": {"channel": "MoS2", "host": "Si", "guest": "Al", "share": 0.3, "nitrogen": 0.1}, "what": "one cell of amorphous Si₀.₇Al₀.₃O₁.₅₉N₀.₁₈", "formula": "Al13N7O69Si30", "method": "Quenched from the melt with the learned potential PET-MAD, which also gave the vibrations, and relaxed with its cell in r²SCAN (our DFT code). The gap with vibrations is from one snapshot, so its difference from the gap at rest is noisy. A gap is at Γ. It passes over one filled level for every 20 anions, and up to as many empty ones that are spread over fewer than ten atoms. The optical permittivity is from r²SCAN in VASP.", "check_against_measurements": {"summary": "This method failed its check, against 20 barriers for holes by photoemission on MoS₂ and WS₂ of one or more layers. A change of insulator was 1.31 eV off (root mean square), where 0.5 was allowed and predicting no change gives 1.28. The values were 1.0 eV off, and the worst, one each of TiO₂ and ZnO, 2.5 eV. Three changes of channel on silica were 0.95 eV off, against 0.57. Six conduction edges by internal photoemission were from 0.4 eV too low to 1.4 eV too high. These figures are from before hydrogen was tethered to the anions in the melt. The channel's gap, which the barrier for electrons subtracts, is unchecked, as are the density, the permittivity and the bonds.", "properties": {}}, "caveats": ["By our own rule, a cell is partly crystallised if its cations' strongest Bragg peak is over half a perfect crystal's. Glassy ones have 0.15 to 0.4 of it, and some lie between.", "The hybrid's gaps of these glasses can miss those of real films by about 2 eV either way. Silica's is 9.9 eV against a measured 8.9 (Afanas'ev and Stesmans, 2000)."], "quench_ps": 14.1, "partly_crystallised": false, "density_g_cm3": 2.295, "optical_permittivity_zz": 2.296, "gap_ev": {"r2scan": 4.847, "hse06": 5.928, "dielectric_dependent_pbe0": 8.47, "dielectric_dependent_pbe0_with_vibrations": 8.297}, "cations": {"Al": {"anions_around": 4.0, "median_bond_angstrom": 1.768}, "Si": {"anions_around": 3.967, "median_bond_angstrom": 1.63}}, "largest_force_left_ev_angstrom": 0.053, "structure_from_learned_potential": {"lattice_angstrom": [[11.979, 0.0, 0.0], [0.0, 11.979, 0.0], [0.0, 0.0, 11.979]], "sites_fractional": [["O", 0.4394, 0.2169, 0.1116], ["Al", 0.5861, 0.1717, 0.1564], ["O", 0.4921, 0.2965, 0.8193], ["O", 0.6626, 0.6927, 0.7367], ["Si", 0.9887, 0.8743, 0.9397], ["O", 0.92, 0.595, 0.1487], ["Al", 0.151, 0.2491, 0.8609], ["O", 0.0875, 0.961, 0.9757], ["O", 0.5868, 0.0793, 0.2715], ["Al", 0.7661, 0.7097, 0.6302], ["O", 0.2044, 0.6648, 0.485], ["O", 0.1515, 0.1329, 0.3423], ["N", 0.3865, 0.6539, 0.311], ["O", 0.7514, 0.8991, 0.3269], ["O", 0.3898, 0.7758, 0.5021], ["O", 0.158, 0.3312, 0.7382], ["O", 0.3614, 0.0371, 0.224], ["O", 0.5085, 0.4438, 0.1076], ["Si", 0.6088, 0.2313, 0.5522], ["Si", 0.0278, 0.1503, 0.6759], ["O", 0.2029, 0.1579, 0.1185], ["O", 0.5157, 0.3279, 0.605], ["O", 0.7536, 0.7085, 0.2165], ["O", 0.7076, 0.9453, 0.6911], ["O", 0.9679, 0.1958, 0.4077], ["Al", 0.8717, 0.2696, 0.5087], ["Si", 0.4984, 0.5552, 0.0207], ["O", 0.1651, 0.4776, 0.5766], ["Al", 0.3848, 0.3519, 0.1586], ["Al", 0.2201, 0.0685, 0.2356], ["O", 0.7257, 0.4972, 0.1566], ["Si", 0.3997, 0.9083, 0.5193], ["O", 0.5769, 0.4909, 0.3148], ["Al", 0.2723, 0.403, 0.4233], ["Si", 0.6202, 0.4292, 0.2051], ["O", 0.7139, 0.8979, 0.1186], ["O", 0.2877, 0.3168, 0.5487], ["Si", 0.1557, 0.6981, 0.9274], ["O", 0.8713, 0.9965, 0.4845], ["Si", 0.884, 0.5329, 0.47], ["O", 0.049, 0.2783, 0.2052], ["O", 0.3706, 0.3893, 0.3001], ["O", 0.094, 0.8607, 0.6436], ["Si", 0.6111, 0.0077, 0.6295], ["O", 0.4909, 0.6563, 0.1069], ["Si", 0.5447, 0.0604, 0.3946], ["O", 0.6337, 0.2987, 0.2057], ["Si", 0.1773, 0.9624, 0.6268], ["N", 0.3517, 0.4538, 0.7291], ["Si", 0.3997, 0.1951, 0.819], ["Si", 0.305, 0.716, 0.4122], ["O", 0.0072, 0.5914, 0.4587], ["O", 0.049, 0.9319, 0.3588], ["O", 0.6478, 0.0019, 0.4874], ["N", 0.4753, 0.9555, 0.6346], ["Si", 0.4053, 0.9491, 0.1326], ["Si", 0.0764, 0.2491, 0.336], ["O", 0.7462, 0.8045, 0.5218], ["O", 0.3863, 0.5235, 0.951], ["O", 0.2254, 0.7939, 0.9946], ["O", 0.9518, 0.7984, 0.0457], ["O", 0.9219, 0.2147, 0.6346], ["Si", 0.1392, 0.2859, 0.103], ["Si", 0.4863, 0.3937, 0.7245], ["O", 0.3107, 0.9905, 0.0291], ["N", 0.3604, 0.1581, 0.6864], ["O", 0.7256, 0.2633, 0.5027], ["Si", 0.3491, 0.5636, 0.8247], ["O", 0.6774, 0.9198, 0.9095], ["O", 0.2476, 0.3645, 0.1161], ["Si", 0.0045, 0.6907, 0.1129], ["Si", 0.6488, 0.9742, 0.0274], ["Si", 0.694, 0.827, 0.2296], ["N", 0.0893, 0.0685, 0.583], ["O", 0.8615, 0.78, 0.7244], ["O", 0.2728, 0.9576, 0.5281], ["O", 0.4545, 0.9608, 0.4078], ["O", 0.4471, 0.0633, 0.8438], ["O", 0.0906, 0.6314, 0.0243], ["Al", 0.7745, 0.888, 0.8048], ["Si", 0.8058, 0.586, 0.2219], ["O", 0.5808, 0.4866, 0.7398], ["Si", 0.4544, 0.7296, 0.2149], ["Si", 0.767, 0.9183, 0.4585], ["O", 0.2361, 0.8148, 0.3441], ["O", 0.3631, 0.5052, 0.4734], ["O", 0.812, 0.5892, 0.5677], ["Si", 0.1067, 0.5977, 0.5488], ["O", 0.6608, 0.1065, 0.0495], ["N", 0.5068, 0.1761, 0.4659], ["O", 0.0649, 0.1447, 0.8011], ["O", 0.4463, 0.6516, 0.7883], ["O", 0.0645, 0.7444, 0.2222], ["O", 0.0842, 0.2941, 0.9832], ["O", 0.0579, 0.6422, 0.6644], ["O", 0.0574, 0.7741, 0.8594], ["Si", 0.2384, 0.3968, 0.6558], ["Al", 0.398, 0.2239, 0.5609], ["Al", 0.0085, 0.7677, 0.7104], ["Si", 0.3858, 0.0235, 0.7258], ["O", 0.5157, 0.9583, 0.0638], ["O", 0.5963, 0.5841, 0.9317], ["O", 0.8268, 0.5483, 0.347], ["O", 0.2631, 0.963, 0.7371], ["N", 0.2937, 0.2155, 0.9063], ["O", 0.1434, 0.3532, 0.3824], ["O", 0.1638, 0.9345, 0.1769], ["Al", 0.0063, 0.0428, 0.4485], ["Al", 0.3271, 0.1511, 0.0341], ["O", 0.6199, 0.1409, 0.655], ["O", 0.2285, 0.6252, 0.8425], ["Al", 0.4407, 0.5163, 0.3545], ["Si", 0.1211, 0.8483, 0.2863], ["Si", 0.5779, 0.611, 0.7966], ["Si", 0.1955, 0.9167, 0.0399], ["O", 0.9073, 0.404, 0.4892], ["O", 0.5632, 0.8, 0.2562], ["O", 0.8989, 0.9345, 0.868], ["O", 0.3712, 0.8247, 0.1632]]}, "structure_after_r2scan": {"lattice_angstrom": [[11.784, 0.042, 0.182], [0.042, 12.29, -0.113], [0.182, -0.113, 11.969]], "sites_fractional": [["O", 0.441, 0.212, 0.1122], ["Al", 0.5904, 0.1706, 0.1562], ["O", 0.4897, 0.2945, 0.8186], ["O", 0.6653, 0.6819, 0.7324], ["Si", 0.9888, 0.8762, 0.9389], ["O", 0.9225, 0.5988, 0.1403], ["Al", 0.1477, 0.2508, 0.8673], ["O", 0.0877, 0.9602, 0.9767], ["O", 0.5923, 0.0831, 0.2721], ["Al", 0.7671, 0.7117, 0.6264], ["O", 0.2093, 0.6624, 0.4908], ["O", 0.1562, 0.1369, 0.3478], ["N", 0.3863, 0.6547, 0.3117], ["O", 0.7521, 0.8926, 0.3266], ["O", 0.3877, 0.7832, 0.498], ["O", 0.1577, 0.3338, 0.7477], ["O", 0.359, 0.0333, 0.2267], ["O", 0.5089, 0.4422, 0.102], ["Si", 0.6073, 0.2266, 0.5539], ["Si", 0.0245, 0.1562, 0.6808], ["O", 0.199, 0.1519, 0.1213], ["O", 0.5143, 0.323, 0.6063], ["O", 0.752, 0.7041, 0.216], ["O", 0.7064, 0.951, 0.6927], ["O", 0.9678, 0.196, 0.4163], ["Al", 0.8723, 0.2749, 0.514], ["Si", 0.4974, 0.5523, 0.0193], ["O", 0.1631, 0.4806, 0.5892], ["Al", 0.3871, 0.3465, 0.1573], ["Al", 0.2154, 0.0656, 0.2374], ["O", 0.7303, 0.4953, 0.1504], ["Si", 0.3988, 0.9121, 0.5166], ["O", 0.5777, 0.4913, 0.3079], ["Al", 0.2769, 0.3989, 0.425], ["Si", 0.622, 0.4284, 0.1975], ["O", 0.7194, 0.8929, 0.1187], ["O", 0.2863, 0.3187, 0.5529], ["Si", 0.1588, 0.7053, 0.9218], ["O", 0.8704, 0.9943, 0.4839], ["Si", 0.8871, 0.5318, 0.4626], ["O", 0.0469, 0.2755, 0.2157], ["O", 0.3724, 0.3905, 0.2972], ["O", 0.0912, 0.8649, 0.6408], ["Si", 0.61, 0.0095, 0.6295], ["O", 0.4909, 0.652, 0.1063], ["Si", 0.5466, 0.0606, 0.3943], ["O", 0.6332, 0.3003, 0.1969], ["Si", 0.1725, 0.9665, 0.6277], ["N", 0.3523, 0.4519, 0.7316], ["Si", 0.3968, 0.1952, 0.8192], ["Si", 0.303, 0.7194, 0.4125], ["O", 0.0163, 0.5802, 0.4546], ["O", 0.0533, 0.9431, 0.3567], ["O", 0.6485, 0.0024, 0.4867], ["N", 0.4727, 0.9584, 0.6323], ["Si", 0.4048, 0.9456, 0.1348], ["Si", 0.0782, 0.2488, 0.3442], ["O", 0.7445, 0.8079, 0.5235], ["O", 0.3824, 0.5261, 0.952], ["O", 0.2319, 0.7998, 0.9837], ["O", 0.9489, 0.8016, 0.0432], ["O", 0.9234, 0.2279, 0.6408], ["Si", 0.1365, 0.2788, 0.1092], ["Si", 0.4865, 0.3899, 0.7262], ["O", 0.3144, 0.9896, 0.0296], ["N", 0.3558, 0.1582, 0.688], ["O", 0.7266, 0.2586, 0.5046], ["Si", 0.3496, 0.5617, 0.8244], ["O", 0.6798, 0.9159, 0.911], ["O", 0.2475, 0.3537, 0.1196], ["Si", 0.0024, 0.6982, 0.1103], ["Si", 0.6546, 0.9699, 0.0311], ["Si", 0.6956, 0.8227, 0.2282], ["N", 0.0835, 0.0705, 0.5878], ["O", 0.8585, 0.7854, 0.7214], ["O", 0.2705, 0.9624, 0.5271], ["O", 0.4574, 0.962, 0.405], ["O", 0.4451, 0.0662, 0.8408], ["O", 0.0967, 0.6433, 0.023], ["Al", 0.777, 0.8936, 0.8014], ["Si", 0.8072, 0.5847, 0.2165], ["O", 0.5841, 0.4782, 0.7398], ["Si", 0.4533, 0.7286, 0.2131], ["Si", 0.7668, 0.9165, 0.4577], ["O", 0.2282, 0.8102, 0.3454], ["O", 0.3649, 0.5003, 0.4737], ["O", 0.8148, 0.5959, 0.5581], ["Si", 0.1082, 0.5956, 0.5506], ["O", 0.6687, 0.099, 0.0524], ["N", 0.5063, 0.1733, 0.4677], ["O", 0.0608, 0.1507, 0.805], ["O", 0.4498, 0.6444, 0.7871], ["O", 0.0542, 0.7532, 0.2223], ["O", 0.0778, 0.2897, 0.993], ["O", 0.0512, 0.6483, 0.6612], ["O", 0.0593, 0.7779, 0.8561], ["Si", 0.236, 0.3983, 0.6618], ["Al", 0.3937, 0.2227, 0.5631], ["Al", 0.0078, 0.7728, 0.7084], ["Si", 0.3808, 0.027, 0.7251], ["O", 0.5196, 0.9558, 0.0684], ["O", 0.5985, 0.5779, 0.929], ["O", 0.8339, 0.5475, 0.3393], ["O", 0.2561, 0.9689, 0.7379], ["N", 0.2907, 0.2136, 0.9121], ["O", 0.1447, 0.3507, 0.3909], ["O", 0.1652, 0.9315, 0.1747], ["Al", 0.0049, 0.0473, 0.4523], ["Al", 0.3277, 0.1472, 0.0358], ["O", 0.6178, 0.1396, 0.6552], ["O", 0.2292, 0.6277, 0.8365], ["Al", 0.4395, 0.5183, 0.3517], ["Si", 0.1182, 0.8514, 0.2849], ["Si", 0.582, 0.6019, 0.7942], ["Si", 0.1981, 0.9174, 0.0364], ["O", 0.9001, 0.4053, 0.4843], ["O", 0.5616, 0.7993, 0.253], ["O", 0.9025, 0.9361, 0.8654], ["O", 0.371, 0.8231, 0.1618]]}, "run_times": ["r²SCAN and HSE06 on the channel in our DFT code, 2 runs (3 to 12 atoms): 8 to 30 s each on 16 vCPUs (AMD EPYC, Intel Xeon).", "melt, quench and vibrations of the glass with PET-MAD, 6 runs (119 atoms): 1,341 to 2,160 s each on 4 vCPUs (AMD EPYC, Intel Xeon).", "r²SCAN relaxation of the glass in our DFT code, 6 runs (119 atoms): 107 to 405 s each on 16 vCPUs (AMD EPYC, Intel Xeon).", "levels of the glass in our DFT code, once with HSE06 and twice with dielectric-dependent PBE0, 6 runs (119 atoms): 224 to 442 s each on 16 vCPUs (AMD EPYC, Intel Xeon).", "melt and quench of the film with PET-MAD, 16 runs (142 atoms): 2,195 to 3,516 s each on 4 vCPUs (AMD EPYC).", "relaxation of the sheet on the film with PET-MAD and D3, 16 runs (178 atoms): 545 to 875 s each on 4 vCPUs (AMD EPYC).", "r²SCAN+rVV10 relaxation of the stack in our DFT code, 16 runs (178 atoms): 58 to 179 s each on 16 vCPUs (AMD EPYC, Intel Xeon)."]}